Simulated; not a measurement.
{"formula": "RbVWO6", "space_group": "P312", "property": "refractive index and optical absorption", "method": {"name": "r²SCAN by independent particles, moved to HSE06's gap, without excitons, local fields, phonons or spin–orbit coupling", "program": "dft", "known_error": "In our tests on 54 crystals with direct gaps over 1.2 eV, it missed the refractive index measured below the gap by 3% on average, while Abbe numbers were about a quarter too high, and absorption near the edge was often only half the measured."}, "notes": ["If p, d or f levels of W form a band edge, spin–orbit coupling mixes them, which can brighten a weak or forbidden transition, though not one that parity forbids, and can shrink the spread between polarisations.", "The onsets share the error of HSE06's gap. In our tests on 25 oxides of early transition metals to which it gave 2 to 4 eV, HSE06 missed the measured gap, mostly an edge of absorption, by 0.4 eV on average, and was usually too wide.", "Coordinates of k are in the reciprocal axes of the conventional cell.", "The remaining notes are on the crystal's structure and ground state.", "In our tests on thirteen oxides of pentavalent V, the gap in r²SCAN was from 13% narrower than the measured one to 30% wider, and more often wider."], "caution": "Some of these results are doubtful; see the notes after them.", "values": {"refractive_index_at_long_wavelengths": 2.1, "electronic_permittivity": 4.42, "refractive_index_at_589_nm": 2.21, "refractive_index_at_589_nm_by_polarisation": {"across c": 2.28, "along c": 2.04}, "birefringence_at_long_wavelengths": 0.19, "birefringence_at_589_nm": 0.242, "abbe_number": 13, "onset_of_direct_absorption_at_1_per_μm_eV": 3.38, "onset_above_band_gap_eV": 0.27, "onset_of_direct_absorption_at_10_per_μm_eV": 3.94, "direct_absorption_at_589_nm_per_μm": 0, "efficiency_of_an_ideal_solar_cell_0.5_μm_thick_by_direct_absorption_percent": 1.6}, "structure": {"cell": {"a": 5.109, "c": 6.218}, "sites": [["Rb", "1a", 0, 0, 0], ["V", "1d", "1/3", "2/3", 0.5], ["W", "1f", "2/3", "1/3", 0.5], ["O", "6l", 0.0059, 0.416, 0.6769]], "relaxed_in": "r²SCAN", "starting_structure": "a calculated one from the Alexandria database"}, "ground_state": {"method": "r²SCAN", "program": "dft", "energy_above_hull_meV_per_atom": 100, "magnetic_order": "none"}, "notes_on_the_results": {"notes": ["Every transition is moved up by 1.07 eV, which makes the least direct gap 3.36 eV, as in HSE06. The band gap in HSE06 is 3.11 eV, and without phonons nothing is absorbed between the two.", "The transition across r²SCAN's least direct gap, at a point near k = (0.33, 0.33, 0.17), is weak: its Kane energy 2|p|²/m is 0.14 eV, as a mean over polarisations (0.22 across c and 0.00 along c). No transition at that point up to 3.0 eV higher has a mean Kane energy of 1 eV.", "Some polarisation reaches 1 per μm at 3.37 eV, and at 3.62 eV all of them do, a spread of 0.25 eV. By axis, it is first reached at 3.37 eV across c and 3.62 eV along c.", "Up to 10 eV, the mean ε₂, smoothed by 0.1 eV, has 5 peaks, of which the lowest in energy and the most prominent are 6.1 at 4.2 eV, 5.0 at 4.9 eV, 3.9 at 6.2 eV and 6.4 at 7.0 eV.", "Sunlight (AM1.5G) offers 1.3 mA/cm² above the band gap of 3.11 eV, of which a film 500 nm thick on a mirror, with no reflection at its front, absorbs 0.6 by direct transitions. With only the radiative loss of a perfect absorber with that gap, a film's efficiency would be 1.6%.", "Spin–orbit coupling, which is left out, narrows the least direct gap by 0.06 eV, and may move the onsets by as much."]}, "run_times": {"this_property": ["HSE06 single point with band energies (9 atoms, 81 k-points, bands at 4 k-points): 25 s on 16 vCPUs (Intel Xeon).", "r²SCAN single point with independent-particle optics (9 atoms, 150 k-points, 75-point k-mesh for the optics, 76 bands, k·p interpolation between the k-points): 32 s on 4 vCPUs (Intel Xeon).", "r²SCAN single point with independent-particle optics (9 atoms, 150 k-points, 1 k-point for the optics, 24 empty bands): 13 s on 4 vCPUs (Intel Xeon).", "Together these used 9.7 vCPU-minutes."]}}